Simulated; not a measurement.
{"formula": "MnPdCuAu", "space_group": "I-4m2", "property": "Mössbauer parameters", "of": {"nucleus": "197Au"}, "method": {"name": "r²SCAN", "program": "dft", "known_error": "Those of linear gold(I) were 11 to 38% too small, and those of square-planar gold(III) up to 1.9 mm/s off, most of all where the measured one is near zero. These runs use the DFT code's usual PAW data, as the ground state did."}, "notes": ["The hyperfine field rests on the calculated magnetic order, leaves out its orbital and dipolar parts, which can be as large, and isn't given as a value. It has hardly been tested at this nucleus, and may be several times off.", "Spin–orbit coupling is left out, which can move the gradients at and beside Au. In our tests it moved some heavy elements' by next to nothing, and Bi's in Bi₂Se₃ by over half.", "The gradients are those of the magnetic state, whose order, uneven filling of the orbitals or slight distortion can give a site a gradient or an asymmetry that the structure's symmetry forbids.", "The line was fitted to shifts from −1.47 to +2.45 mm/s, so one outside that range may be further off.", "The remaining notes are on the crystal's structure and ground state.", "r²SCAN can give a metal moments that are too large, or that the real one lacks, and can choose the wrong order."], "caution": "The crystal's structure or ground state is in some doubt; see the notes after the results.", "structure": {"cell": {"a": 3.972, "c": 7.408}, "sites": [["Mn", "2a", 0, 0, 0], ["Pd", "2c", 0, 0.5, 0.25], ["Cu", "2b", 0, 0, 0.5], ["Au", "2d", 0, 0.5, 0.75]], "relaxed_in": "r²SCAN", "starting_structure": "a calculated one from the Alexandria database"}, "values": {"sites": {"Au": {"isomer_shift_mm_per_s": null, "quadrupole_splitting_mm_per_s": 1.09, "Vzz_1e21_V_per_m2": 10.3, "asymmetry": 0, "Vzz_axis": "along c", "contact_hyperfine_field_T": null}}}, "ground_state": {"method": "r²SCAN", "program": "dft", "energy_above_hull_meV_per_atom": 0, "magnetic_order": "antiferromagnetic"}, "notes_on_the_results": {"notes": ["The parameters are for atoms at rest. Velocities are for the γ ray of 77.3 keV. The splitting has the sign of eQVzz, for the ground level's tabulated quadrupole moment Q of +547 mb (Stone, IAEA, INDC(NDS)-0833, 2021).", "At Au the isomer shift comes out as +2.83 mm/s.", "At Au the calculation gives a contact hyperfine field of zero.", "By Löwdin's projections in the DFT code, Au's d orbitals hold 9.69 electrons, and dxy + dx²−y² − (dxz + dyz)/2 − dz² is 0.00, with z along the axis of Vzz. These counts move charge from anions to cations, so they compare only between sites with like neighbours, and to about 0.03 electron. A positive imbalance makes Vzz more positive, but uneven p orbitals, which aren't counted, often outweigh it.", "The isomer shift is against a source in Pt, from the density at the nucleus by a straight line that is fitted to the measured shifts of 12 sites. It misses those by nearly a fifth of their range, so the shift isn't given as a value.", "The remaining notes are on the crystal's structure and ground state.", "The crystal's relaxation began in space group F-43m with 4 atoms in the primitive cell, and didn't keep that symmetry.", "Against the structure on which the magnetic orders were first compared, the lowest one's relaxation strains the crystal by up to 18.1%."]}, "run_times": {"this_property": ["r²SCAN single point with electric field gradients (8 atoms, 3,388 k-points, spin-polarised): 68 s on 16 vCPUs (Intel Xeon).", "r²SCAN single point with electric field gradients on a coarser k-mesh as a check (8 atoms, 1,536 k-points, spin-polarised): 3.0 min on 4 vCPUs (Intel Xeon).", "r²SCAN single point (8 atoms, 2,048 k-points, spin-polarised): 49 s on 16 vCPUs (AMD EPYC).", "Together these used 43 vCPU-minutes."]}}